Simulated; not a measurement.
{"formula": "Ho2Ru3Ge5", "space_group": "Ibam", "property": "orbital make-up of the electronic states", "method": {"name": "r²SCAN, with Löwdin's projections of the states", "program": "our DFT code", "known_error": "In our tests on 61 crystals, our DFT code and VASP agreed within 0.05 eV on a centre and 1 point on a share nine times in ten, but another choice of orbitals often changes a share by 10 to 60% of itself, and typically moves a centre by 0.1 eV, or by 0.3 for an early metal's d and 0.7 for a metal's p."}, "notes": ["Our DFT code projects the states on free atoms' orbitals, made orthogonal by Löwdin's method, and our own script averages over energy, so counts and shares are approximate.", "A shell's centre is the mean energy of the middle 80% of its filled states, over all its element's atoms, and its marks are the means around their 10% and 90% points. Its count includes its share of the bonds, so a formally empty shell has one too.", "Energies are from the Fermi level, and states are counted down to −12 eV, or −17 for Ho 5d, Ge 4s and Ge 4p. A shell may have gaps between its marks, so its centre is a mean and needn't be a level. Weight in a distant band can pull a mark far out, and the centre too.", "Densities of states are of both spins, and are converged to about 5%, except beside narrow peaks and in dips. Those at the Fermi level are averaged over about 0.1 eV, so beside a steep edge they take in its tail.", "The rest of the states lies in shells that aren't named, such as most elements' outer s, or in no orbital, as between the atoms. Most metals' empty p shells aren't projected on, so their neighbours' counts and shares take in part of that weight.", "The d shell of Ho is wide enough to take in part of the neighbours' states, so its weight in the filled states and at the Fermi level can be too high.", "The remaining notes are on the crystal's structure and ground state.", "Ho is calculated as trivalent, with its 4f electrons held in the core, so their moment and levels are left out. Its PAW file is pslibrary's, regenerated with an added f projector that was set by agreement with VASP."], "caution": "The crystal's structure or ground state is in some doubt; see the notes after the results.", "structure": {"cell": {"a": 9.781, "b": 12.406, "c": 5.723}, "sites": [["Ho", "8j", 0.231, 0.3603, 0], ["Ru", "4a", 0, 0, 0.25], ["Ru", "8j", 0.0918, 0.6475, 0], ["Ge", "4b", 0.5, 0, 0.25], ["Ge", "8g", 0, 0.2072, 0.25], ["Ge", "8j", 0.1752, 0.0882, 0]], "relaxed_in": "r²SCAN", "starting_structure": "a calculated one from the Materials Project"}, "values": {"filled_shells": {"Ho 5d": {"electrons_per_atom": 2.1, "centre_eV": -2.99, "lower_mark_eV": -8.6, "upper_mark_eV": -0.6}, "Ru 4d": {"electrons_per_atom": 7.5, "centre_eV": -2.64, "lower_mark_eV": -5.2, "upper_mark_eV": -0.9}, "Ge 4s": {"electrons_per_atom": 1.3, "centre_eV": -9.28, "lower_mark_eV": -11.7, "upper_mark_eV": -4.9}, "Ge 4p": {"electrons_per_atom": 2.7, "centre_eV": -3.81, "lower_mark_eV": -7.6, "upper_mark_eV": -1.2}}, "states_at_the_fermi_level_per_eV_per_atom": 0.14, "mean_states_per_eV_per_atom_in_ranges_from_the_fermi_level": {"−1.5 to 0 eV": 0.59, "−0.3 to 0 eV": 0.27, "0 to 0.3 eV": 0.22, "0 to 1.5 eV": 0.38}, "shares_at_the_fermi_level_percent": {"Ru 4d": 44, "Ge 4p": 30, "Ho 5d": 17, "Ge 4s": 4, "the rest": 5}, "states_at_the_fermi_level_per_eV_per_atom_of_its_element": {"Ho 5d": 0.12, "Ru 4d": 0.21, "Ge 4s": 0.01, "Ge 4p": 0.086}}, "ground_state": {"method": "r²SCAN", "program": "our DFT code", "energy_above_hull_meV_per_atom": 0, "magnetic_order_without_4f_moments": "none"}, "notes_on_the_results": {"notes": ["Within 1.5 eV of the Fermi level the density of states, per eV and atom and averaged over about 0.1 eV, is highest (0.92) at −1.40 eV. Within 1.5 eV of the Fermi level it is lowest (0.14) at +0.05 eV.", "The remaining notes are on the crystal's structure and ground state.", "Learned potentials relaxed some other structures of this formula and put them higher, and DFT didn't calculate them, so one may still be lower."]}, "run_times": {"this_property": ["Our DFT code, r²SCAN single point with density of states (20 atoms, 7×7×7 k-mesh, 13×13×13 k-mesh for the density of states): 2.2 min on 16 vCPUs (AMD EPYC)."]}}